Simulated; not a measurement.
{"formula": "C10H8I2N2O2Pb", "space_group": "C2/c", "property": "band gap under pressure", "method": {"name": "r²SCAN+rVV10, from cells of slightly less and more volume with the shape and atoms relaxed, at 0 K", "program": "dft", "known_error": "In our tests of r²SCAN on nine mostly stiff crystals without moments, the gap's dE/d ln V was on average 1.0 eV from the measured one and its dE/dP 7 meV per GPa, though a soft crystal's error per GPa can be many times that."}, "notes": ["Its molecules, chains or layers are only weakly bound to one another, so the modulus, and any slope per GPa, is rough.", "The slopes leave out spin–orbit coupling, which can change them.", "The remaining notes are on the crystal's structure and ground state.", "The gap in r²SCAN+rVV10 is typically 20 to 30% too narrow, by our tests.", "With spin–orbit coupling a gap in r²SCAN+rVV10 is usually too narrow, so it needn't be nearer the real one than the gap without."], "caution": "Some of these results are doubtful; see the notes after them.", "structure": {"cell": {"a": 18.708, "b": 8.456, "c": 9.513, "beta": 115.13}, "sites": [["N", "8f", 0.089, 0.0938, 0.2923], ["H", "8f", 0.0374, 0.2371, 0.9173], ["H", "8f", 0.1823, 0.2452, 0.0814], ["H", "8f", 0.1992, 0.1904, 0.3599], ["H", "8f", 0.2339, 0.4745, 0.9476], ["Pb", "4e", 0, 0.4345, 0.25], ["C", "8f", 0.0422, 0.0246, 0.8032], ["C", "8f", 0.0759, 0.1468, 0.9071], ["C", "8f", 0.1566, 0.1494, 0.9997], ["C", "8f", 0.1678, 0.0923, 0.3801], ["C", "8f", 0.2028, 0.0285, 0.9841], ["O", "8f", 0.058, 0.208, 0.1914], ["I", "8f", 0.1221, 0.3907, 0.6075]], "relaxed_in": "r²SCAN+rVV10", "starting_structure": "a measured one from the Crystallography Open Database"}, "values": {"gap_slope_with_pressure_meV_per_GPa": 34.1, "gap_slope_with_log_volume_eV": -0.43, "least_direct_gap_slope_with_log_volume_eV": -0.43, "hydrostatic_bulk_modulus_GPa": 12.6}, "ground_state": {"method": "r²SCAN+rVV10", "program": "dft", "energy_above_hull_meV_per_atom": 346, "band_gap_eV": 2.51, "band_gap_with_spin_orbit_eV": 2.33, "magnetic_order": "none"}, "notes_on_the_results": {"notes": ["With 2% less and more volume (steps of 0.02 in ln V), and the shape and atoms relaxed, the pressure changes by +0.27 and −0.23 GPa, which is a bulk modulus of 12.6 GPa. Each 1% of volume changes a by 0.22%, b by 0.59% and c by 0.09%, and the angles too.", "The r²SCAN+rVV10 gap changes by +8 meV when squeezed and by −9 meV when stretched, so dE/d ln V is −0.43 eV and dE/dP is 34.1 meV per GPa.", "The gap stays direct, so the least direct gap has nearly the same slope.", "A slope of under 1 eV in the volume is within the method's error, so even its sign is unsure."]}, "run_times": {"this_property": ["r²SCAN+rVV10 relaxation in a fixed cell, 9 runs (50 atoms, 60 k-points): from 22 s (1 step) to 65 s (8 steps) on 16 vCPUs (AMD EPYC), summing to 6.3 min.", "r²SCAN+rVV10 single point with band energies, 3 runs (50 atoms, 16 k-points, bands at 27 k-points): 10 to 18 s each on 16 vCPUs (AMD EPYC), summing to 41 s.", "Together these used 1.9 vCPU-hours."]}}